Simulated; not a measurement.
{"formula": "La4IrCu", "space_group": "P2_1/m", "property": "Mössbauer parameters", "of": {"nucleus": "193Ir"}, "method": {"name": "r²SCAN", "program": "our DFT code", "known_error": "In our tests its isomer shifts missed 7 measured ones by 0.12 mm/s on average, of a range of 2.5, but none was in an alloy."}, "notes": ["The parameters are for atoms at rest. They are calculated with harder PAW data than usual. Velocities are for the γ ray of 73 keV. The splitting has the sign of eQVzz, for the ground level's tabulated quadrupole moment Q of +751 mb (Stone, IAEA, INDC(NDS)-0833, 2021).", "The isomer shift is against Ir metal, from the density at the nucleus by a straight line that is fitted to the measured shifts of 7 sites. So few sites make the known error itself unsure, and five of them are complex ions, which we calculated in salts of our own choice. We have compared this nucleus's splitting with measurement in only one oxide, where they agreed.", "Spin–orbit coupling is left out, which can move the gradients at and beside Ir. In our tests it moved some heavy elements' by next to nothing, and Bi's in Bi₂Se₃ by over half.", "In our repeats, our DFT code's and VASP's largest splittings of this nucleus differed by over a quarter in 8 of 34 crystals."], "values": {"sites": {"Ir": {"isomer_shift_mm_per_s": 2.95}}}, "structure": {"cell": {"a": 6.558, "b": 7.189, "c": 7.974, "beta": 108.35}, "sites": [["La", "2e", 0.0594, 0.25, 0.3825], ["La", "2e", 0.0607, 0.25, 0.8965], ["La", "4f", 0.492, 0.0034, 0.758], ["Ir", "2e", 0.7349, 0.25, 0.0576], ["Cu", "2e", 0.7154, 0.25, 0.5559]], "relaxed_in": "r²SCAN", "starting_structure": "a calculated one from the Alexandria database"}, "ground_state": {"method": "r²SCAN", "program": "our DFT code", "energy_above_hull_meV_per_atom": 43, "magnetic_order": "none"}, "notes_on_the_results": {"notes": ["By Löwdin's projections, Ir's d orbitals hold 8.03 electrons, and dxy + dx²−y² − (dxz + dyz)/2 − dz² is −0.04, with z along the axis of Vzz. These counts move charge from anions to cations, so they compare only between sites with like neighbours, and to about 0.03 electron. A positive imbalance makes Vzz more positive, but uneven p orbitals, which aren't counted, often outweigh it."]}, "run_times": {"this_property": ["Our DFT code, r²SCAN single point with electric field gradients, 2 runs (12 atoms, 800 eV cutoff): 81 s (280 k-points) and 2.5 min (540 k-points) on 16 vCPUs (AMD EPYC).", "Our DFT code, r²SCAN single point (12 atoms, 280 k-points): 22 s on 16 vCPUs (AMD EPYC).", "Together these used 68 vCPU-minutes."]}}